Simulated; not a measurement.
{"formula": "Sc2Mg2PtAuZn2", "space_group": "P-4m2", "property": "surface energy and work function", "of": {"face": "(1 0 0)", "terminations": ["ScMgAuZn, with ScMgPtZn at 2.31 Å beneath it as cut", "ScMgPtZn, with ScMgAuZn at 2.30 Å beneath it as cut"]}, "method": {"name": "r²SCAN on a slab", "program": "dft", "known_error": "In our r²SCAN tests, work functions were 0.2 eV too low on average and up to 0.7 (37 faces of 16 crystals), and five elements' mean surface energies within 21% of measurement; compounds' are untested."}, "notes": ["The surface stress is rough: in our test on one face of a metal, it went from 0.8 to 1.9 N/m with the mesh and the thickness.", "The slab's two sides differ, so its energy and stress are their means, and any pair of numbers is in the order of the terminations.", "The slab is bare and stoichiometric. A learned potential (PET-OMat) chose its cut and starting positions, from which r²SCAN relaxed it, with its middle held. A reconstruction may have been missed, and no other thickness was tried.", "The values leave out spin–orbit coupling."], "structure": {"cell": {"a": 4.609, "c": 6.556}, "sites": [["Sc", "2g", 0, 0.5, 0.2425], ["Mg", "2g", 0, 0.5, 0.7535], ["Pt", "1a", 0, 0, 0], ["Au", "1c", 0.5, 0.5, 0.5], ["Zn", "1b", 0.5, 0.5, 0], ["Zn", "1d", 0, 0, 0.5]], "relaxed_in": "r²SCAN", "starting_structure": "a calculated one from the Open Quantum Materials Database", "slab": {"atoms": 24, "thickness_A": 13.8, "surface_cell": {"a": 4.61, "b": 6.56, "gamma": 90.0}}}, "values": {"mean_surface_energy_J_per_m2": 1.23, "work_function_eV": [3.86, 3.79], "mean_tensile_surface_stress_averaged_over_directions_N_per_m": 1.1, "outer_atoms_move_out_from_slab_middle_A": [{"Sc": -0.03, "Mg": -0.02, "Au": -0.19, "Zn": 0.03}, {"Sc": 0.07, "Mg": 0.07, "Pt": -0.27, "Zn": 0.01}]}, "ground_state": {"method": "r²SCAN", "program": "dft", "energy_above_hull_meV_per_atom": 28, "magnetic_order": "none"}, "notes_on_the_results": {"notes": ["The cut breaks 13.2 Sc–Mg (3.26 Å), 6.6 Au–Zn (3.26 Å), 6.6 Mg–Zn (2.81 to 2.84 Å), 6.6 Pt–Zn (3.26 Å), 6.6 Sc–Zn (2.80 to 2.86 Å), 3.3 Mg–Au (2.84 Å), 3.3 Mg–Pt (2.81 Å), 3.3 Sc–Au (2.86 Å) and 3.3 Sc–Pt (2.80 Å) bonds per nm², for the two new faces together."]}, "run_times": {"this_property": ["The learned potential PET-OMat, first guess at the structure, which DFT may not use (8 atoms): 10 s on 4 vCPUs (Intel Xeon).", "The learned potential PET-OMat, screening and relaxations of candidate slabs, 3 runs (at most 112 atoms): from 24 s (1 face) to 4.4 min (13 faces) on 16 vCPUs, summing to 5.3 min.", "r²SCAN relaxation in a fixed cell, 4 runs (cell with vacuum): from 20 s (24 atoms, 48 k-points, 4 steps) to 1.9 min (32 atoms, 32 k-points, 6 steps) on 16 vCPUs, summing to 4.2 min.", "r²SCAN single point, 5 runs: from 34 s (16 atoms, 720 k-points) to 81 s (32 atoms, 72 k-points, cell with vacuum) on 16 vCPUs, summing to 4.3 min.", "r²SCAN single point, 3 runs (8 atoms): from 44 s (1,440 k-points) to 3.8 min (1,566 k-points) on 4 vCPUs (Intel Xeon), summing to 5.8 min.", "Together these used 4.1 vCPU-hours.", "These runs were for 4 cuts of its faces together."]}}